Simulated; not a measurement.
{"formula": "CaY3Rh8", "space_group": "R3m", "property": "electric field gradients and quadrupole couplings", "method": {"name": "r²SCAN", "program": "dft", "known_error": "In our tests on 74 crystals, 83 quadrupole couplings of various elements lay typically 10% from the measured ones, and within 25% four times in five, though small ones can be far off."}, "notes": ["The gradients are for atoms at rest. Vzz is the tensor's principal value of largest size. A coupling is the size of eQVzz/h, for the isotope's tabulated quadrupole moment Q (Stone, IAEA, INDC(NDS)-0833, 2021). A site's number counts its element's sites in the structure's order."], "values": {"sites": {"Ca": {"Vzz_1e21_V_per_m2": -0.03}, "Y1": {"Vzz_1e21_V_per_m2": 0.89, "asymmetry": 0.0}, "Y2": {"Vzz_1e21_V_per_m2": 0.07, "asymmetry": 0.0}, "Y3": {"Vzz_1e21_V_per_m2": -0.68, "asymmetry": 0.0}, "Rh1": {"Vzz_1e21_V_per_m2": -4.54, "asymmetry": 0.0}, "Rh2": {"Vzz_1e21_V_per_m2": -4.71, "asymmetry": 0.0}, "Rh3": {"Vzz_1e21_V_per_m2": -4.59, "asymmetry": 0.16}, "Rh4": {"Vzz_1e21_V_per_m2": -4.8, "asymmetry": 0.13}}}, "structure": {"cell": {"a": 5.302, "c": 25.973}, "sites": [["Ca", "3a", 0, 0, 0], ["Y", "3a", 0, 0, 0.1237], ["Y", "3a", 0, 0, 0.5011], ["Y", "3a", 0, 0, 0.6275], ["Rh", "3a", 0, 0, 0.3131], ["Rh", "3a", 0, 0, 0.8131], ["Rh", "9b", 0.166, 0.834, 0.3971], ["Rh", "9b", 0.1672, 0.8328, 0.8957]], "relaxed_in": "r²SCAN", "starting_structure": "a calculated one from the Alexandria database"}, "ground_state": {"method": "r²SCAN", "program": "dft", "energy_above_hull_meV_per_atom": 0, "magnetic_order": "none"}, "notes_on_the_results": {"notes": ["At Y1, Y2, Y3, Rh1, Rh2, Rh3 and Rh4, a coarser mesh of k-points may change the gradient by up to a quarter, or by 0.04 × 10²¹ V/m² where it is small.", "At Ca the asymmetry comes out as 0.00, with Vzz along c (towards a neighbouring Y), and 43Ca's coupling and highest NQR line as 0.03 and 0.006 MHz. Only Vzz is given as a value, and it shows only that the gradient is near zero, since in a metal so small a one may be mostly the k-mesh's noise."]}, "run_times": {"this_property": ["r²SCAN single point with electric field gradients (12 atoms, 864 k-points): 20 s on 16 vCPUs (AMD EPYC).", "r²SCAN single point with electric field gradients (12 atoms, 500 k-points): 42 s on 4 vCPUs (AMD EPYC).", "Together these used 8.1 vCPU-minutes."]}}